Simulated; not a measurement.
{"material": "amorphous Si₀.₈Ti₀.₂O₁.₂₂N₀.₅₂ on 4H-SiC", "family": "amorphous insulators on GaN and silicon carbide", "design": {"channel": "4H-SiC", "host": "Si", "guest": "Ti", "share": 0.2, "nitrogen": 0.3}, "what": "one cell of amorphous Si₀.₈Ti₀.₂O₁.₂₂N₀.₅₂", "formula": "Ti9N24O54Si36", "method": "Quenched from the melt with the learned potential PET-MAD, which also gave the vibrations, and relaxed with its cell in r²SCAN (our DFT code). The gap with vibrations is from one snapshot, so its difference from the gap at rest is noisy. A gap is at Γ. It passes over one filled level for every 20 anions, and up to as many empty ones that are spread over fewer than ten atoms. The optical permittivity is from r²SCAN in VASP.", "check_against_measurements": {"summary": "Barriers for holes were compared with 18 photoemission values from three groups, mostly of simple oxides on GaN. A change of insulator within one group's values was 0.63 eV off, against 1.03 eV for predicting no change, but among the metal oxides alone it was hardly better than predicting no change. Barriers for electrons failed the same check (1.6 eV off, no better than no change), and oxynitrides, the interface's own dipole and the other properties are unchecked.", "properties": {"barrier for holes": {"bar": "missed, with an error in a change of 0.63 eV, where 0.5 was allowed and predicting no change gives 1.03", "least_change_taken_as_resolved": "0.65 eV"}}, "failed": {"barrier for electrons": "an error in a change of 1.63 eV, against a bar of 0.50 and 1.60 for predicting no change"}}, "known_limit": "Against 12 measured cases on GaN and SiC, ten of this method's conduction edges were within about 0.8 eV, as often high as low. MgO's was about 3 eV too low, and that of an oxide of Al and Ti 1.5 eV too high. So a change in the barrier for electrons between insulators was no better than predicting none.", "caveats": ["By our own rule, a cell is partly crystallised if its cations' strongest Bragg peak is over half a perfect crystal's. Glassy ones have 0.15 to 0.4 of it, and some lie between.", "The hybrid's gaps of these glasses can miss those of real films by about 2 eV either way. Silica's is 9.9 eV against a measured 8.9 (Afanas'ev and Stesmans, 2000), and MgO's barriers on GaN are 2.3 eV for holes and 0.1 for electrons, against a measured 1.2 and 2.8 (Supardan and colleagues, 2019)."], "quench_ps": 13.8, "partly_crystallised": false, "density_g_cm3": 2.516, "optical_permittivity_zz": 2.91, "gap_ev": {"r2scan": 2.882, "hse06": 3.974, "dielectric_dependent_pbe0": 5.604, "dielectric_dependent_pbe0_with_vibrations": 5.736}, "cations": {"Si": {"anions_around": 3.972, "median_bond_angstrom": 1.649}, "Ti": {"anions_around": 5.111, "median_bond_angstrom": 1.934}}, "largest_force_left_ev_angstrom": 0.036, "structure_from_learned_potential": {"lattice_angstrom": [[12.077, 0.0, 0.0], [0.0, 12.077, 0.0], [0.0, 0.0, 12.077]], "sites_fractional": [["O", 0.436, 0.5785, 0.2942], ["O", 0.8083, 0.7344, 0.5654], ["N", 0.4581, 0.3724, 0.2159], ["O", 0.7667, 0.8756, 0.0017], ["Si", 0.4929, 0.6516, 0.925], ["N", 0.1783, 0.0206, 0.9063], ["Si", 0.2857, 0.234, 0.6455], ["O", 0.9194, 0.3587, 0.4784], ["Si", 0.3707, 0.8498, 0.1515], ["O", 0.2718, 0.8867, 0.4811], ["O", 0.6237, 0.6751, 0.3238], ["O", 0.2801, 0.7555, 0.6544], ["Si", 0.5109, 0.9606, 0.4821], ["N", 0.2005, 0.7863, 0.901], ["Si", 0.6871, 0.8011, 0.9121], ["N", 0.4085, 0.1596, 0.6286], ["Si", 0.1854, 0.0337, 0.7658], ["Si", 0.8577, 0.1607, 0.3183], ["Si", 0.321, 0.8747, 0.6078], ["Si", 0.1128, 0.137, 0.2955], ["Ti", 0.8269, 0.2044, 0.7649], ["O", 0.8347, 0.2872, 0.2705], ["Si", 0.7314, 0.0669, 0.535], ["Si", 0.0133, 0.436, 0.5371], ["O", 0.4745, 0.0389, 0.8227], ["Si", 0.5855, 0.8053, 0.2893], ["Ti", 0.7705, 0.0187, 0.041], ["O", 0.7623, 0.9398, 0.5001], ["Si", 0.8325, 0.6054, 0.5327], ["O", 0.9391, 0.538, 0.8024], ["N", 0.3712, 0.9167, 0.0242], ["Si", 0.534, 0.3323, 0.3342], ["O", 0.8459, 0.6797, 0.1612], ["N", 0.8963, 0.8978, 0.8028], ["O", 0.7079, 0.8419, 0.2548], ["O", 0.1431, 0.2614, 0.3345], ["Si", 0.1631, 0.4171, 0.7327], ["Si", 0.0179, 0.5993, 0.7098], ["O", 0.9805, 0.1126, 0.3171], ["N", 0.7688, 0.0898, 0.6717], ["O", 0.7837, 0.7125, 0.8695], ["O", 0.2153, 0.584, 0.9999], ["Si", 0.9081, 0.7653, 0.8524], ["Si", 0.9918, 0.8747, 0.6996], ["N", 0.2691, 0.5185, 0.1789], ["O", 0.299, 0.7329, 0.12], ["O", 0.1157, 0.4402, 0.4517], ["N", 0.9636, 0.563, 0.5797], ["O", 0.7813, 0.0992, 0.9016], ["N", 0.8113, 0.1585, 0.4556], ["N", 0.6465, 0.9017, 0.8209], ["Si", 0.569, 0.5552, 0.2898], ["Ti", 0.7977, 0.7178, 0.2966], ["O", 0.6259, 0.5242, 0.1719], ["O", 0.9268, 0.0139, 0.0613], ["O", 0.69, 0.3414, 0.5073], ["O", 0.1994, 0.1618, 0.7215], ["O", 0.1187, 0.3592, 0.8462], ["N", 0.5601, 0.7702, 0.9608], ["O", 0.5962, 0.4061, 0.711], ["N", 0.5926, 0.076, 0.5085], ["Ti", 0.1347, 0.7392, 0.034], ["Si", 0.2417, 0.9109, 0.9647], ["Ti", 0.7657, 0.9855, 0.7925], ["O", 0.8815, 0.5265, 0.0089], ["Ti", 0.5507, 0.4219, 0.0873], ["O", 0.2816, 0.3586, 0.7025], ["Si", 0.3609, 0.4662, 0.2668], ["O", 0.7724, 0.1151, 0.2073], ["O", 0.5865, 0.4522, 0.374], ["N", 0.8063, 0.3183, 0.6635], ["O", 0.571, 0.5832, 0.8393], ["N", 0.0956, 0.3859, 0.106], ["N", 0.2955, 0.9694, 0.7106], ["O", 0.5447, 0.8587, 0.404], ["O", 0.8206, 0.5999, 0.3986], ["O", 0.4929, 0.8118, 0.1946], ["Si", 0.9325, 0.6326, 0.0719], ["Si", 0.1011, 0.2562, 0.0872], ["Si", 0.4232, 0.0295, 0.6993], ["Si", 0.6082, 0.4561, 0.8371], ["O", 0.3065, 0.4102, 0.3745], ["N", 0.1313, 0.1386, 0.1566], ["O", 0.0859, 0.9666, 0.7072], ["Si", 0.4686, 0.1534, 0.4961], ["Si", 0.1455, 0.5104, 0.1104], ["O", 0.3817, 0.6693, 0.8462], ["Si", 0.7194, 0.2483, 0.2056], ["O", 0.24, 0.2595, 0.521], ["N", 0.059, 0.6201, 0.1265], ["Si", 0.329, 0.6016, 0.0816], ["O", 0.6093, 0.0164, 0.0322], ["N", 0.0484, 0.1946, 0.9758], ["O", 0.5506, 0.3867, 0.9344], ["Si", 0.8555, 0.8434, 0.5009], ["Ti", 0.519, 0.9435, 0.9385], ["O", 0.7393, 0.5338, 0.5993], ["Si", 0.0207, 0.2707, 0.8649], ["O", 0.7406, 0.4587, 0.8552], ["N", 0.1537, 0.5585, 0.7359], ["Ti", 0.2494, 0.6862, 0.7852], ["O", 0.0662, 0.3768, 0.6457], ["O", 0.9612, 0.8845, 0.5698], ["O", 0.9029, 0.3375, 0.8879], ["O", 0.6234, 0.2404, 0.2981], ["Si", 0.2025, 0.3421, 0.4223], ["O", 0.6729, 0.3122, 0.1013], ["O", 0.1478, 0.893, 0.073], ["O", 0.3151, 0.9084, 0.2599], ["Si", 0.8144, 0.286, 0.5201], ["N", 0.411, 0.0455, 0.4182], ["N", 0.4603, 0.9193, 0.6072], ["Si", 0.2958, 0.9735, 0.3781], ["Si", 0.8667, 0.4683, 0.8893], ["O", 0.8885, 0.8094, 0.3755], ["O", 0.1847, 0.0472, 0.3617], ["O", 0.9689, 0.7321, 0.9746], ["Ti", 0.0696, 0.0468, 0.0338], ["O", 0.4702, 0.273, 0.4371], ["N", 0.0015, 0.7357, 0.7446], ["N", 0.4526, 0.5685, 0.0337], ["O", 0.9763, 0.1871, 0.7678], ["Si", 0.6992, 0.4088, 0.6259]]}, "structure_after_r2scan": {"lattice_angstrom": [[12.25, -0.091, -0.036], [-0.091, 12.013, -0.013], [-0.036, -0.013, 11.85]], "sites_fractional": [["O", 0.4358, 0.5762, 0.2954], ["O", 0.808, 0.7354, 0.5671], ["N", 0.4613, 0.3713, 0.2156], ["O", 0.7693, 0.8738, 0.0027], ["Si", 0.4958, 0.649, 0.9228], ["N", 0.1784, 0.0212, 0.9079], ["Si", 0.2857, 0.2373, 0.6481], ["O", 0.9215, 0.3584, 0.4726], ["Si", 0.3707, 0.8491, 0.1497], ["O", 0.2735, 0.8865, 0.4803], ["O", 0.6211, 0.6793, 0.3261], ["O", 0.2815, 0.7539, 0.6533], ["Si", 0.5092, 0.9646, 0.4821], ["N", 0.2029, 0.7852, 0.8972], ["Si", 0.6891, 0.799, 0.9121], ["N", 0.4066, 0.1634, 0.6323], ["Si", 0.1863, 0.0339, 0.7657], ["Si", 0.8575, 0.157, 0.3187], ["Si", 0.3219, 0.8749, 0.6092], ["Si", 0.1087, 0.1329, 0.2984], ["Ti", 0.8257, 0.2094, 0.768], ["O", 0.8368, 0.2847, 0.2703], ["Si", 0.7267, 0.0687, 0.5389], ["Si", 0.0138, 0.4382, 0.5322], ["O", 0.4781, 0.0397, 0.826], ["Si", 0.5846, 0.8082, 0.2869], ["Ti", 0.7713, 0.0171, 0.0485], ["O", 0.7525, 0.9397, 0.5052], ["Si", 0.8328, 0.6069, 0.5313], ["O", 0.9371, 0.5369, 0.8016], ["N", 0.3724, 0.9157, 0.0215], ["Si", 0.5377, 0.3343, 0.3359], ["O", 0.8523, 0.6827, 0.1612], ["N", 0.9002, 0.9016, 0.8083], ["O", 0.7044, 0.8437, 0.2468], ["O", 0.1336, 0.2589, 0.3387], ["Si", 0.1598, 0.4188, 0.732], ["Si", 0.0159, 0.6009, 0.7089], ["O", 0.9774, 0.1065, 0.3165], ["N", 0.7656, 0.0917, 0.6776], ["O", 0.7844, 0.7117, 0.8685], ["O", 0.2161, 0.5807, 0.9948], ["Si", 0.9075, 0.7664, 0.8537], ["Si", 0.9902, 0.878, 0.7004], ["N", 0.2718, 0.5126, 0.1743], ["O", 0.2996, 0.7301, 0.1184], ["O", 0.1179, 0.4435, 0.4491], ["N", 0.9627, 0.5641, 0.5753], ["O", 0.7831, 0.1019, 0.9105], ["N", 0.8107, 0.1563, 0.457], ["N", 0.6496, 0.9013, 0.8204], ["Si", 0.5674, 0.5582, 0.2906], ["Ti", 0.7945, 0.721, 0.2938], ["O", 0.6244, 0.5283, 0.1708], ["O", 0.9266, 0.0099, 0.0669], ["O", 0.6955, 0.342, 0.5015], ["O", 0.1998, 0.1632, 0.723], ["O", 0.116, 0.3594, 0.8466], ["N", 0.5634, 0.7682, 0.9601], ["O", 0.5994, 0.4024, 0.7071], ["N", 0.5899, 0.081, 0.5113], ["Ti", 0.1387, 0.7362, 0.0332], ["Si", 0.2436, 0.9115, 0.9625], ["Ti", 0.769, 0.9871, 0.8001], ["O", 0.8823, 0.5239, 0.0126], ["Ti", 0.5519, 0.4212, 0.0863], ["O", 0.2784, 0.3634, 0.7047], ["Si", 0.3623, 0.4626, 0.2646], ["O", 0.7694, 0.113, 0.2079], ["O", 0.5879, 0.456, 0.3763], ["N", 0.809, 0.321, 0.6624], ["O", 0.5745, 0.5805, 0.8375], ["N", 0.0939, 0.383, 0.1041], ["N", 0.2964, 0.9698, 0.7141], ["O", 0.5453, 0.8645, 0.402], ["O", 0.8165, 0.6026, 0.395], ["O", 0.4903, 0.8103, 0.1931], ["Si", 0.9371, 0.6309, 0.0738], ["Si", 0.1001, 0.2525, 0.0872], ["Si", 0.4224, 0.0323, 0.7022], ["Si", 0.6105, 0.4532, 0.8354], ["O", 0.305, 0.4037, 0.3702], ["N", 0.1301, 0.1354, 0.1578], ["O", 0.0887, 0.9658, 0.7042], ["Si", 0.4679, 0.1572, 0.4986], ["Si", 0.1481, 0.5067, 0.1075], ["O", 0.3856, 0.6683, 0.8444], ["Si", 0.7202, 0.2493, 0.2072], ["O", 0.2404, 0.2603, 0.5213], ["N", 0.0636, 0.6171, 0.1251], ["Si", 0.3302, 0.5984, 0.0772], ["O", 0.6126, 0.0125, 0.0363], ["N", 0.0482, 0.1899, 0.974], ["O", 0.5491, 0.3838, 0.932], ["Si", 0.848, 0.8483, 0.5032], ["Ti", 0.5233, 0.9415, 0.939], ["O", 0.7412, 0.5349, 0.6002], ["Si", 0.0198, 0.2687, 0.8636], ["O", 0.7409, 0.4528, 0.8589], ["N", 0.1498, 0.5608, 0.7354], ["Ti", 0.2528, 0.6832, 0.7853], ["O", 0.0645, 0.377, 0.6427], ["O", 0.9523, 0.8952, 0.5709], ["O", 0.9044, 0.3356, 0.8907], ["O", 0.6255, 0.2423, 0.3007], ["Si", 0.1998, 0.3419, 0.4219], ["O", 0.6736, 0.3145, 0.1021], ["O", 0.1496, 0.8899, 0.072], ["O", 0.3147, 0.9097, 0.2575], ["Si", 0.8174, 0.2868, 0.5173], ["N", 0.4102, 0.0491, 0.4172], ["N", 0.4581, 0.9222, 0.6086], ["Si", 0.2954, 0.9754, 0.3773], ["Si", 0.8668, 0.4661, 0.8905], ["O", 0.88, 0.8173, 0.3746], ["O", 0.1835, 0.0452, 0.3638], ["O", 0.9715, 0.73, 0.9749], ["Ti", 0.067, 0.0411, 0.0346], ["O", 0.4724, 0.2777, 0.4403], ["N", 0.9965, 0.7375, 0.7424], ["N", 0.4523, 0.5653, 0.0315], ["O", 0.9718, 0.1874, 0.7634], ["Si", 0.7025, 0.4082, 0.623]]}, "run_times": ["r²SCAN and HSE06 on the channel's crystal in our DFT code (8 atoms): 8 s on 16 vCPUs (Intel Xeon).", "melt, quench and vibrations of the glass with PET-MAD, 6 runs (123 atoms): 1,747 to 1,955 s each on 4 vCPUs (AMD EPYC).", "r²SCAN relaxation of the glass in our DFT code, 6 runs (123 atoms): 165 to 798 s each on 16 vCPUs (Intel Xeon).", "levels of the glass in our DFT code, once with HSE06 and twice with dielectric-dependent PBE0, 6 runs (123 atoms): 426 to 1,666 s each on 16 vCPUs (Intel Xeon).", "melt and quench of the insulator on the channel with PET-MAD, 10 runs (288 atoms): 859 to 1,303 s each on 16 vCPUs (AMD EPYC, Intel Xeon).", "r²SCAN relaxation of the stack in our DFT code, 10 runs (384 atoms): 230 to 464 s each on 16 vCPUs (Intel Xeon)."]}